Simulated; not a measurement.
{"formula": "NbMoTe4", "space_group": "C2/m", "property": "orbital make-up of the electronic states", "method": {"name": "r²SCAN+rVV10, with Löwdin's projections of the states", "program": "our DFT code", "known_error": "In our tests on 61 crystals, our DFT code and VASP agreed within 0.05 eV on a centre and 1 point on a share nine times in ten, but another choice of orbitals often changes a share by 10 to 60% of itself, and typically moves a centre by 0.1 eV, or by 0.3 for an early metal's d and 0.7 for a metal's p."}, "notes": ["Our DFT code projects the states on free atoms' orbitals, made orthogonal by Löwdin's method, and our own script averages over energy, so counts and shares are approximate.", "A shell's centre is the mean energy of the middle 80% of its filled states, over all its element's atoms, and its marks are the means around their 10% and 90% points. Its count includes its share of the bonds, so a formally empty shell has one too.", "Energies are from the Fermi level, and states are counted down to −17 eV. A shell may have gaps between its marks, so its centre is a mean and needn't be a level. Weight in a distant band can pull a mark far out, and the centre too.", "Densities of states are of both spins, and are converged to about 5%, except beside narrow peaks and in dips. Those at the Fermi level are averaged over about 0.1 eV, so beside a steep edge they take in its tail.", "The rest of the states lies in shells that aren't named, such as most elements' outer s, or in no orbital, as between the atoms. Most metals' empty p shells aren't projected on, so their neighbours' counts and shares take in part of that weight.", "These states are calculated without spin–orbit coupling, which would split Te 5p."], "caution": "The crystal's structure or ground state is in some doubt; see the notes after the results.", "values": {"filled_shells": {"Nb 4d": {"electrons_per_atom": 4.3, "centre_eV": -2.7, "lower_mark_eV": null, "upper_mark_eV": -0.5}, "Mo 4d": {"electrons_per_atom": 5.3, "centre_eV": -2.56, "lower_mark_eV": -6.0, "upper_mark_eV": -0.6}, "Te 5s": {"electrons_per_atom": 1.8, "centre_eV": -11.5, "lower_mark_eV": -12.4, "upper_mark_eV": -7.4}, "Te 5p": {"electrons_per_atom": 4.1, "centre_eV": -3.19, "lower_mark_eV": -5.1, "upper_mark_eV": -1.1}}, "states_at_the_fermi_level_per_eV_per_atom": 0.4, "mean_states_per_eV_per_atom_in_ranges_from_the_fermi_level": {"−1.5 to 0 eV": 0.58, "−0.3 to 0 eV": 0.48, "0 to 0.3 eV": 0.35, "0 to 1.5 eV": 0.65}, "shares_at_the_fermi_level_percent": {"Te 5p": 36, "Mo 4d": 31, "Nb 4d": 29, "Te 5s": 1, "the rest": 3}, "states_at_the_fermi_level_per_eV_per_atom_of_its_element": {"Nb 4d": 0.7, "Mo 4d": 0.75, "Te 5s": 0.004, "Te 5p": 0.22}}, "structure": {"cell": {"a": 14.328, "b": 3.635, "c": 6.287, "beta": 98.36}, "sites": [["Nb", "2a", 0, 0, 0], ["Mo", "2d", 0, 0.5, 0.5], ["Te", "4i", 0.1281, 0, 0.3783], ["Te", "4i", 0.3711, 0, 0.1284]], "relaxed_in": "r²SCAN+rVV10", "starting_structure": "a calculated one from the Alexandria database"}, "ground_state": {"method": "r²SCAN+rVV10", "program": "our DFT code", "energy_above_hull_meV_per_atom": 96, "magnetic_order": "antiferromagnetic"}, "notes_on_the_results": {"notes": ["Part of Nb 4d lies far down, among the s bands, which pull its lower mark down to −7.1 eV, so that isn't given as a value.", "Within 1.5 eV of the Fermi level the density of states, per eV and atom and averaged over about 0.1 eV, is highest (1.29) at +1.45 eV. Within 1.5 eV of the Fermi level it is lowest (0.27) at +0.55 eV.", "The remaining notes are on the crystal's structure and ground state.", "Another structure of this formula, one built by analogy with a form of NbMoS₄, in space group Pm, lies 86 meV per atom below the crystal.", "Only some starts reach its moments, and DFT often gives such a metal moments that the real one lacks, so this one's may not be real."]}, "run_times": {"this_property": ["Our DFT code, r²SCAN+rVV10 single point with density of states (12 atoms, 150 k-points, 1,100-point k-mesh for the density of states, spin-polarised): 11 min on 16 vCPUs (Intel Xeon)."]}}